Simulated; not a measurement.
{"formula": "ZrSiO4", "space_group": "I4_1/amd", "property": "a dopant's or impurity's charge states, levels and formation energy", "of": {"defect": "W on Zr's site"}, "series": ["Guests on Zr's site in ZrSiO4 (I4_1/amd)", "W on Zr's site in different crystals"], "results": {"r²SCAN": {"method": {"name": "r²SCAN supercell at one k-point, searched from several starting structures in PBEsol, corrected for its size, and set against HSE06's band edges, with the energies of the states that are stable or nearly so from a larger supercell of 252 atoms", "program": "VASP 6.6.1 for the supercells and the alignment of the band edges, and our DFT code for the host's permittivities, gap in HSE06 and competing phases, with our own scripts for the search, the relaxations and the size correction", "known_error": "As it's run here, against 33 measured levels of 4d and 5d metals on a site (21 in Si or Ge), this method was 0.18 eV off on average, or 14% of the gap (35% at worst), and mostly too high, where guessing mid-gap is 26% off. Any that it didn't find in the gap (5) count as at its edge. That passed our mark. The tests of the method as it's run here weren't blind: the calculation, and our rules for which values count, were refined after results on those cases had been seen, though nothing was fitted to them. Formation energies were checked only for 8 interstitial 3d metals in Si, and were 0.43 eV (16%) from measured ones on average, and mostly too low.", "formation_energies": "They are VASP's, all lowered by 0.30 eV, which is our DFT code's difference from it on single points at a charge of +1, each with its own elements. That is because VASP's PAW files here are lighter. At a charge of −1 the shifted energy still lies about 0.18 eV below our DFT code's. The codes' difference can change with the guest's valence and bonds, so at another charge most of that shift may not apply."}, "values": {"host_band_gap_in_HSE06_eV": 6.45, "stable_charges": [2, 1, 0, -1], "transition_levels": [{"charges": "+2/+1", "above_valence_band_eV": 2.68, "below_conduction_band_eV": 3.77}, {"charges": "+1/0", "above_valence_band_eV": 3.99, "below_conduction_band_eV": 2.46}, {"charges": "0/-1", "above_valence_band_eV": 5.31, "below_conduction_band_eV": 1.14}], "formation_energy_with_fermi_level_at_valence_band_top_eV": {"+2": -4.57, "+1": -1.9, "0": 2.1, "-1": 7.41, "-2": 14.67}, "formation_energy_with_fermi_level_in_mid_gap_eV": 1.33, "growth_for_these_energies": {"favours_the_defect": "most", "chemical_potentials_from_elements_at_0_K_eV": {"W": -0.04, "Zr": -5.22}, "in_equilibrium_with": ["solid WO₂ from the Materials Project", "solid SiO₂ from the Materials Project"]}, "unpaired_electrons": {"+2": 0, "+1": 1, "0": 2, "-1": 3}, "capture_of_a_carrier": {"charge_before": 2, "captures": "electron", "zero_phonon_line_eV": 3.77, "relaxation_energy_eV": 0.84, "mean_phonon_energy_meV": 102, "huang_rhys_factor": 8.2, "classical_barrier_to_nonradiative_capture_eV": 2.54, "emission_peak_if_radiative_eV": 2.93, "emission_width_at_300_K_eV": 0.7}}, "bader_charges": {"method": "Bader's partition of r²SCAN's density in our DFT code, on VASP's structures and spins, in units of e. They are usually much smaller than formal charges.", "by_the_cell's_charge": {"+2": {"guest": 3.22, "atom_that_it_replaces": 2.77, "nearest_neighbours": [{"element": "O", "count": 8, "mean_charge": -1.41, "in_the_perfect_crystal": -1.52}]}, "+1": {"guest": 2.92, "atom_that_it_replaces": 2.77, "nearest_neighbours": [{"element": "O", "count": 8, "mean_charge": -1.46, "in_the_perfect_crystal": -1.52}]}, "0": {"guest": 2.55, "atom_that_it_replaces": 2.77, "nearest_neighbours": [{"element": "O", "count": 7, "mean_charge": -1.49, "in_the_perfect_crystal": -1.52}]}, "−1": {"guest": 2.1, "atom_that_it_replaces": 2.77, "nearest_neighbours": [{"element": "O", "count": 6, "mean_charge": -1.52, "in_the_perfect_crystal": -1.52}]}}}, "second_code": {"method": "Our DFT code repeated the stable states in r²SCAN as single points on VASP's structures and spins, with its own PAW files and its own energies of the elements. It then searched each for a lower electronic state, with the spin free and the atoms held. The structures, the band edges, any change in a larger supercell and any hydrogen-like estimate are taken from the first calculation, so those aren't checked.", "levels_above_valence_band": {"(+2/+1)": {"VASP_eV": 2.68, "dft_eV": 2.79, "difference_as_percent_of_the_gap": 1.8}, "(+1/0)": {"VASP_eV": 3.99, "dft_eV": 4.09, "difference_as_percent_of_the_gap": 1.6}, "(0/−1)": {"VASP_eV": 5.31, "dft_eV": 5.38, "difference_as_percent_of_the_gap": 1.2}}, "formation_energy_from_the_elements_in_mid_gap": {"VASP_eV": 6.82, "dft_eV": 6.51, "difference_as_percent": -4.5}, "search_by_charge": {"+2": "It found no state more than 0.05 eV lower.", "+1": "It found no state more than 0.05 eV lower.", "0": "It found no state more than 0.05 eV lower.", "−1": "It found no state more than 0.05 eV lower."}}, "g0w0": {"method": "Our DFT code ran G₀W₀ from r²SCAN, without spin–orbit coupling, on the host's own cell, with a k-mesh of 3×3×3, and on the defect's closed shells, with the supercell's 96 sites and one k-point. A closed shell's quasiparticle gives the level with the atoms held, and our own code corrects that for the cell's size, taking its charge as a point. VASP's energy of the relaxation that follows is added where an electron leaves, and subtracted where one arrives. A level that takes several electrons at once is the mean of its steps. These levels weren't converged in the cell's size or checked against measurements, and a d or f level can depend strongly on the functional from which G₀W₀ starts.", "host's_gap_eV": 7.19, "levels": {"(+2/+1)": {"r²SCAN's_level_as_percent_of_HSE06's_gap": 42, "G₀W₀'s_level_above_its_valence_band_eV": 2.85, "as_percent_of_its_gap": 40, "steps": [{"from_charge": 2, "to_charge": 1, "G₀W₀'s_level_with_the_atoms_held_eV": 3.75, "r²SCAN's_relaxation_energy_eV": 0.84, "change_in_a_larger_supercell_eV": -0.05}]}}}}, "HSE06": {"method": {"name": "HSE06 supercell at one k-point, with the atoms relaxed from where r²SCAN left them after a search in PBEsol, and also from where the other hybrid did, and corrected for its size, with r²SCAN's changes of energy in a larger supercell of 252 atoms", "program": "Our DFT code, after the semilocal runs in VASP 6.6.1, with our own scripts for the search, the relaxations and the size correction", "known_error": "As it's run here, against 33 measured levels of 4d and 5d metals on a site (21 in Si or Ge), this method was 0.12 eV off on average, or 10% of the gap (32% at worst), and mostly too high, where guessing mid-gap is 26% off. Any that it didn't find in the gap (6) count as at its edge. That passed our mark. The tests of the method as it's run here weren't blind: the calculation, and our rules for which values count, were refined after results on those cases had been seen, though nothing was fitted to them."}, "values": {"host_band_gap_eV": 6.46, "stable_charges": [2, 1, 0, -1], "transition_levels": [{"charges": "+2/+1", "above_valence_band_eV": 2.54, "below_conduction_band_eV": 3.92}, {"charges": "+1/0", "above_valence_band_eV": 3.97, "below_conduction_band_eV": 2.49}, {"charges": "0/-1", "above_valence_band_eV": 5.3, "below_conduction_band_eV": 1.16}], "capture_of_a_carrier": {"charge_before": 2, "captures": "electron", "zero_phonon_line_eV": 3.92, "relaxation_energy_eV": 0.91, "mean_phonon_energy_meV": 103, "huang_rhys_factor": 8.8, "classical_barrier_to_nonradiative_capture_eV": 2.48, "emission_peak_if_radiative_eV": 3.01, "emission_width_at_300_K_eV": 0.74}}}, "DD-RSH-CAM": {"method": {"name": "DD-RSH-CAM supercell at one k-point, with the atoms relaxed from where r²SCAN left them after a search in PBEsol, and corrected for its size, with r²SCAN's changes of energy in a larger supercell of 252 atoms", "program": "Our DFT code, after the semilocal runs in VASP 6.6.1, with our own scripts for the search, the relaxations and the size correction", "known_error": "As it's run here, against 31 measured levels of 4d and 5d metals on a site (21 in Si or Ge), this method was 0.17 eV off on average, or 13% of the gap (32% at worst), and mostly too high, where guessing mid-gap is 25% off. Any that it didn't find in the gap (6) count as at its edge. That passed our mark. It gave no value for 2 more. The tests of the method as it's run here weren't blind: the calculation, and our rules for which values count, were refined after results on those cases had been seen, though nothing was fitted to them."}, "values": {"host_band_gap_eV": 8.0, "stable_charges": [2, 1, 0, -1, -2], "transition_levels": [{"charges": "+2/+1", "above_valence_band_eV": 3.21, "below_conduction_band_eV": 4.79}, {"charges": "+1/0", "above_valence_band_eV": 4.66, "below_conduction_band_eV": 3.34}, {"charges": "0/-1", "above_valence_band_eV": 6.04, "below_conduction_band_eV": 1.96}, {"charges": "-1/-2", "above_valence_band_eV": 7.48, "below_conduction_band_eV": 0.52}], "capture_of_a_carrier": {"charge_before": 0, "captures": "hole", "zero_phonon_line_eV": 4.66, "relaxation_energy_eV": 1.62, "mean_phonon_energy_meV": null, "huang_rhys_factor": null, "classical_barrier_to_nonradiative_capture_eV": null, "emission_peak_if_radiative_eV": 3.04, "emission_width_at_300_K_eV": null}}}}, "agreement": "The functionals r²SCAN, HSE06 and DD-RSH-CAM agree that this defect can turn positive (a donor level) or negative (an acceptor level), but not on its charges: in r²SCAN and HSE06 it is stable at a charge of +2, +1, 0 and −1; in DD-RSH-CAM at +2, +1, 0, −1 and −2. A level counts here however deep it is, and needn't dope the crystal. Of the levels that can be compared, (0/−1) differs most: r²SCAN, HSE06 and DD-RSH-CAM put it 82%, 82% and 76% of the way up their gaps, and differ by 6% of the gap. These results aren't independent: the hybrids start from r²SCAN's structures and spins, or from each other's, and try no other charge, and r²SCAN takes HSE06's band edges. At a charge of −2 their spins differ, with a net moment of 0 μB in r²SCAN, 2 μB in HSE06 and 2 μB in DD-RSH-CAM.", "formation_energy_from_the_elements_in_mid_gap": {"about": "The guest comes from its element at 0 K, and any atom that it replaces returns to its own, so no compound limits their chemical potentials. The Fermi level is in the middle of HSE06's gap, and each method has its own lowest charge there. The elements have r²SCAN's structures and magnetic orders in each method, but for weak moments and moves worth under 0.05 eV, and any change that r²SCAN found in a larger supercell is added in each. Unless it's noted otherwise, the r²SCAN and rev-vdW-DF2 values are VASP's, shifted by our DFT code's difference from it on single points in r²SCAN. The HSE06 value comes from the same code and supercells as its levels, with no dispersion forces. The rev-vdW-DF2 value comes from single points in VASP on r²SCAN's structures and spins, at each charge within 0.5 eV of the lowest in r²SCAN. HSE06's and rev-vdW-DF2's formation energies haven't been checked against measurements. HSE06's value rests on elemental W and Zr, and a hybrid is poorly suited to a metal with partly filled d bands. The shift of VASP's values is 0.30 eV downwards.", "r²SCAN": {"program": "VASP, shifted towards our DFT code", "charge": 1, "energy_eV": 6.51}, "HSE06": {"program": "our DFT code", "charge": 1, "energy_eV": 6.59, "by_charge_with_fermi_level_at_valence_band_top_eV": {"+2": 0.82, "+1": 3.36, "0": 7.33, "−1": 12.62}}, "rev-vdW-DF2": {"program": "VASP, shifted towards our DFT code", "charge": 1, "energy_eV": 6.21}, "agreement": {"on_the_sign": "they agree", "spread_eV": 0.38, "spread_as_percent_of_the_mean_size": 6}}, "explaining_quantities": {"about": "These are for the first supercell, and the charges that came out stable, except those whose energy is only an estimate. Each functional relaxes from the last one's structure, and stops once it's predicted to gain under 8 meV more (16 in r²SCAN, after its first step), so distances may be a few hundredths of an Å off its own minimum, or still the last one's. One k-point can split bonds that should be equal, by as much as 6% for a soft centre in a narrow gap, and so a splitting of that size doesn't show a real distortion. A guest's move off its site may be false too. Orbitals are Kohn–Sham ones at the supercell's one k-point, which misses the band edges, and count from that functional's own valence-band top with no correction for the cell's charge, so they aren't transition levels. The nearest atoms needn't all be bonded.", "host_band_edges_on_r²SCAN's_structure_with_the_mean_potentials_aligned": {"r²SCAN": {"valence_band_top_eV": 0.0, "conduction_band_bottom_eV": 5.23}, "HSE06": {"valence_band_top_eV": -0.82, "conduction_band_bottom_eV": 5.63}}, "host_static_permittivity_in_r²SCAN_principal_values": [11.9, 12.6, 12.6], "r²SCAN": {"moments_and_shares": "within VASP's atomic spheres", "nearest_atoms_of_the_replaced_atom_Å": {"O": [2.13, 2.13, 2.13, 2.13, 2.28, 2.28, 2.28, 2.28]}, "by_charge": {"+2": {"nearest_atoms_Å": {"O": [1.99, 1.99, 1.99, 1.99, 2.14, 2.14, 2.14, 2.14]}, "guest_off_its_site_Å": 0.0, "largest_move_of_a_host_atom_Å": 0.16, "the_cell's_moment_μB": 0, "highest_filled_orbital": {"eV": -0.04, "percent_on_the_guest": 0}, "lowest_empty_orbital": {"eV": 2.46, "percent_on_the_guest": 74}}, "+1": {"no_atom_moved_in_this_functional": true, "nearest_atoms_Å": {"O": [2.07, 2.07, 2.07, 2.07, 2.15, 2.15, 2.15, 2.15]}, "guest_off_its_site_Å": 0.0, "largest_move_of_a_host_atom_Å": 0.13, "the_cell's_moment_μB": 1, "moment_on_the_guest_μB": 0.86, "highest_filled_orbital": {"eV": 2.21, "percent_on_the_guest": 74}, "lowest_empty_orbital": {"eV": 4.01, "percent_on_the_guest": 81}}, "0": {"no_atom_moved_in_this_functional": true, "nearest_atoms_Å": {"O": [2.05, 2.1, 2.1, 2.13, 2.13, 2.14, 2.17, 2.78]}, "guest_off_its_site_Å": 0.18, "largest_move_of_a_host_atom_Å": 0.32, "the_cell's_moment_μB": 2, "moment_on_the_guest_μB": 1.73, "highest_filled_orbital": {"eV": 2.84, "percent_on_the_guest": 79}, "lowest_empty_orbital": {"eV": 4.98, "percent_on_the_guest": 60}}, "-1": {"nearest_atoms_Å": {"O": [2.1, 2.11, 2.12, 2.12, 2.19, 2.19, 2.75], "Si": [2.73]}, "guest_off_its_site_Å": 0.34, "largest_move_of_a_host_atom_Å": 0.2, "the_cell's_moment_μB": 3, "moment_on_the_guest_μB": 2.56, "highest_filled_orbital": {"eV": 3.96, "percent_on_the_guest": 80}, "lowest_empty_orbital": {"eV": 5.26, "percent_on_the_guest": 2}}}}, "HSE06": {"moments_and_shares": "Hirshfeld's and Voronoi's, in our DFT code", "nearest_atoms_of_the_replaced_atom_Å": {"O": [2.14, 2.14, 2.14, 2.14, 2.27, 2.27, 2.27, 2.27]}, "by_charge": {"+2": {"nearest_atoms_Å": {"O": [1.98, 1.98, 1.98, 1.98, 2.13, 2.13, 2.13, 2.13]}, "guest_off_its_site_Å": 0.0, "largest_move_of_a_host_atom_Å": 0.17, "the_cell's_moment_μB": 0, "highest_filled_orbital": {"eV": -0.04, "percent_on_the_guest": 0}, "lowest_empty_orbital": {"eV": 3.75, "percent_on_the_guest": 58}}, "+1": {"nearest_atoms_Å": {"O": [2.07, 2.07, 2.07, 2.07, 2.14, 2.14, 2.14, 2.14]}, "guest_off_its_site_Å": 0.0, "largest_move_of_a_host_atom_Å": 0.14, "the_cell's_moment_μB": 1, "moment_on_the_guest_μB": 0.79, "highest_filled_orbital": {"eV": 2.3, "percent_on_the_guest": 58}, "lowest_empty_orbital": {"eV": 5.37, "percent_on_the_guest": 63}}, "0": {"nearest_atoms_Å": {"O": [2.05, 2.11, 2.11, 2.12, 2.12, 2.17, 2.18, 2.78]}, "guest_off_its_site_Å": 0.19, "largest_move_of_a_host_atom_Å": 0.32, "the_cell's_moment_μB": 2, "moment_on_the_guest_μB": 1.59, "highest_filled_orbital": {"eV": 2.88, "percent_on_the_guest": 62}, "lowest_empty_orbital": {"eV": 6.33, "percent_on_the_guest": 43}}, "-1": {"nearest_atoms_Å": {"O": [2.11, 2.11, 2.11, 2.12, 2.21, 2.21, 2.78], "Si": [2.73]}, "guest_off_its_site_Å": 0.35, "largest_move_of_a_host_atom_Å": 0.22, "the_cell's_moment_μB": 3, "moment_on_the_guest_μB": 2.37, "highest_filled_orbital": {"eV": 4.12, "percent_on_the_guest": 66}, "lowest_empty_orbital": {"eV": 6.48, "percent_on_the_guest": 1}}}}, "DD-RSH-CAM": {"moments_and_shares": "Hirshfeld's and Voronoi's, in our DFT code", "nearest_atoms_of_the_replaced_atom_Å": {"O": [2.14, 2.14, 2.14, 2.14, 2.27, 2.27, 2.27, 2.27]}, "by_charge": {"+2": {"nearest_atoms_Å": {"O": [1.97, 1.98, 1.98, 1.98, 2.12, 2.12, 2.12, 2.12]}, "guest_off_its_site_Å": 0.0, "largest_move_of_a_host_atom_Å": 0.18, "the_cell's_moment_μB": 0, "highest_filled_orbital": {"eV": -0.02, "percent_on_the_guest": 0}, "lowest_empty_orbital": {"eV": 5.23, "percent_on_the_guest": 59}}, "+1": {"nearest_atoms_Å": {"O": [2.07, 2.07, 2.07, 2.08, 2.13, 2.13, 2.13, 2.13]}, "guest_off_its_site_Å": 0.0, "largest_move_of_a_host_atom_Å": 0.14, "the_cell's_moment_μB": 1, "moment_on_the_guest_μB": 0.81, "highest_filled_orbital": {"eV": 2.22, "percent_on_the_guest": 58}, "lowest_empty_orbital": {"eV": 6.98, "percent_on_the_guest": 63}}, "0": {"nearest_atoms_Å": {"O": [2.06, 2.11, 2.11, 2.12, 2.12, 2.17, 2.18, 2.78]}, "guest_off_its_site_Å": 0.19, "largest_move_of_a_host_atom_Å": 0.32, "the_cell's_moment_μB": 2, "moment_on_the_guest_μB": 1.63, "highest_filled_orbital": {"eV": 2.77, "percent_on_the_guest": 63}, "lowest_empty_orbital": {"eV": 7.88, "percent_on_the_guest": 29}}, "-1": {"nearest_atoms_Å": {"O": [2.1, 2.1, 2.12, 2.13, 2.24, 2.24, 2.79], "Si": [2.73]}, "guest_off_its_site_Å": 0.36, "largest_move_of_a_host_atom_Å": 0.22, "the_cell's_moment_μB": 3, "moment_on_the_guest_μB": 2.43, "highest_filled_orbital": {"eV": 4.07, "percent_on_the_guest": 68}, "lowest_empty_orbital": {"eV": 8.0, "percent_on_the_guest": 1}}, "-2": {"nearest_atoms_Å": {"O": [2.05, 2.12, 2.12, 2.15, 2.16, 2.33, 2.77], "Si": [2.74]}, "guest_off_its_site_Å": 0.36, "largest_move_of_a_host_atom_Å": 0.22, "the_cell's_moment_μB": 2, "moment_on_the_guest_μB": 2.42, "highest_filled_orbital": {"eV": 5.96, "percent_on_the_guest": 0}, "lowest_empty_orbital": {"eV": 7.99, "percent_on_the_guest": 0}}}}}, "structure": {"host": {"relaxed_in": "r²SCAN", "relaxed_by": "our DFT code", "origin_choice": 2, "cell": {"a": 6.623, "c": 5.988}, "sites": [["Zr", "4a", 0, 0.75, 0.125], ["Si", "4b", 0, 0.25, 0.375], ["O", "16h", 0, 0.066, 0.1958]], "starting_structure": "a measured one from the Crystallography Open Database"}, "defect_in_r²SCAN": {"supercell_vectors_Å": [[6.623, -6.623, 5.988], [6.623, 6.623, 5.988], [-6.623, -6.623, 5.988]], "the_16_nearest_atoms_from_the_guest_by_charge_Å": {"+2": [["O", 1.94, 0.0, -0.45], ["O", 0.0, -1.94, 0.45], ["O", -1.94, 0.0, -0.45], ["O", 0.0, 1.94, 0.45], ["O", 0.0, -1.16, -1.8], ["O", 0.0, 1.17, -1.79], ["O", 1.16, 0.0, 1.8], ["O", -1.16, 0.0, 1.8], ["Si", 0.0, 0.0, -2.96], ["Si", 0.0, 0.0, 2.96], ["Si", 0.0, -3.24, 1.5], ["Si", 3.24, 0.0, -1.5], ["Si", -3.24, 0.0, -1.5], ["Si", 0.0, 3.25, 1.5], ["Zr", 0.0, -3.35, -1.53], ["Zr", 3.35, 0.0, 1.53]], "+1": [["O", 0.0, 2.02, 0.44], ["O", 2.02, 0.0, -0.44], ["O", 0.0, -2.02, 0.44], ["O", -2.02, 0.0, -0.44], ["O", 0.0, 1.16, -1.8], ["O", 1.17, 0.0, 1.8], ["O", -1.17, 0.0, 1.8], ["O", 0.0, -1.17, -1.8], ["Si", 0.0, 0.0, 2.96], ["Si", 0.0, 0.0, -2.96], ["Si", 0.0, 3.27, 1.49], ["Si", 0.0, -3.27, 1.49], ["Si", 3.27, 0.0, -1.5], ["Si", -3.27, 0.0, -1.5], ["Zr", 0.0, 3.33, -1.49], ["Zr", 3.33, 0.0, 1.49]], "0": [["O", 0.0, -2.03, 0.27], ["O", -2.02, 0.1, -0.55], ["O", 2.02, 0.11, -0.55], ["O", 1.19, 0.12, 1.76], ["O", -1.19, 0.11, 1.76], ["O", 0.0, 2.13, 0.22], ["O", 0.0, -0.98, -1.94], ["O", -0.01, 1.52, -2.32], ["Si", 0.0, 0.1, 2.87], ["Si", 0.0, 0.16, -3.13], ["Si", 0.0, -3.24, 1.35], ["Zr", 3.32, 0.11, 1.35], ["Si", 0.0, 3.34, 1.31], ["Zr", -3.32, 0.11, 1.35], ["Zr", 0.0, -3.19, -1.64], ["Si", 3.24, 0.11, -1.63]], "-1": [["O", 0.0, 2.1, 0.07], ["O", 0.0, -2.11, 0.08], ["O", 1.27, -0.01, 1.7], ["O", -1.27, -0.01, 1.7], ["O", -2.06, -0.01, -0.74], ["O", 2.06, -0.01, -0.74], ["Si", 0.0, -0.01, 2.73], ["O", 0.0, -1.32, -2.41], ["O", 0.0, 1.31, -2.44], ["Si", 0.0, -0.02, -3.33], ["Si", 0.0, 3.3, 1.16], ["Zr", 3.32, -0.01, 1.15], ["Zr", -3.32, -0.01, 1.15], ["Si", 0.0, -3.32, 1.15], ["Si", -3.26, -0.01, -1.83], ["Si", 3.26, -0.01, -1.83]]}}}, "notes": {"on all the methods": ["Charges from +2 to −2 were calculated, in a supercell of 96 atoms whose images lie 11.1 Å apart. There, at one mean-value k-point, away from Γ, VASP relaxed 63 defect structures with PBEsol, and then, with r²SCAN, the best at each charge that the defect held. A relaxation stops, often at its first step in the second functional, once it is predicted to gain under 4 meV more in the first or 8 meV in the second (16 after its first step), and that gain is counted. One that runs out of steps may have up to 50 meV left. The size correction (after Kumagai and Oba) uses a static permittivity of 11.9 to 12.6 by axis. Of the structures in PBEsol, 36 began from random distortions, at charges of +2, +1, 0, −1 and −2. Where PBEsol left other forms near the best there, the lowest few were relaxed in r²SCAN too. Last, four in PBEsol began from the best structure of a nearby charge. That stage, with its finds carried to nearby charges, lowered the first supercell's own state by 0.17 eV at 0. Since the first supercell's size can decide between close structures, one more of them, at a charge of −1, was relaxed in r²SCAN in a larger one too. No clearly lower state came of that. Afterwards the best structure was relaxed again in r²SCAN with another net moment: 3 μB at −1, 2 μB at −2 and 4 μB at −2. Such starting structures were picked by the spins that a hybrid or a second code had found in a first pass, by close d orbitals, or by the next charge's new spin. That gave a lower state, in the first supercell by 0.61 eV at −1 (from 1 to 3 μB). With 2 μB at −2 and 4 μB at −2 it came to no usable end.", "Only the nearest neighbours are listed, so longer bonds may be left out.", "Every value leaves out spin–orbit coupling, which in r²SCAN hardly changes the host's gap. It is strong in the 5d shell of W, so any level or spin that involves that shell is less sure.", "The host was relaxed with its symmetry kept. On a coarser k-mesh that both codes took, VASP's gap with the supercell's PAW files differs from our DFT code's in HSE06 by +0.007 eV (+0.1%), and in DD-RSH-CAM by +0.024 eV (+0.3%).", "DD-RSH-CAM's share of exact exchange comes from the electronic permittivity in r²SCAN, and wasn't made self-consistent. Fitted to the screening in the random-phase approximation on r²SCAN's bands, its inverse range is 1.47 Å⁻¹.", "The search can still miss a lower structure. In 91 settled defects of a random sample, twelve further random starting structures at each charge that they held lowered the least energy at some Fermi level by over 0.1 eV in 11, in r²SCAN's first supercell. The median of those falls was 0.4 eV (17% of the gap), and the largest 1.9 eV. Counting unstable charges too, 27 of 424 states fell by over 0.1 eV. This record's values include no such further random structures.", "At a charge of 0, the stage with random starts replaced the search's earlier state, for a gain of under 0.5 eV. That earlier state didn't go on to any larger supercell or hybrid, where it could be the lower. ", "To scale any error here, 0.1 eV is 1.6% of this crystal's gap in HSE06. The tests and other runs of ours that the methods' notes cite mostly used earlier builds of the programs."], "on r²SCAN": ["Aligned by the mean electrostatic potential, HSE06's valence-band top lies 0.82 eV below r²SCAN's, and its conduction-band bottom 0.40 eV above r²SCAN's, whose gap is 5.23 eV with the supercell's settings. Unless it is said below, a deep level stays put while those edges move, so its depth changes by that edge's shift.", "With r²SCAN, VASP also relaxed the states that are stable or nearly so in a larger supercell, of 252 atoms whose images lie 14.5 Å apart, and corrected them likewise. That changed their energies by +0.04 eV at +2, −0.01 eV at +1, 0.00 eV at 0, +0.01 eV at −1 and +0.09 eV at −2. The results include those changes, while the structures and the relaxation that follows a capture are the first cell's. Any other charge takes the change of the nearest one that was repeated. Counting from the valence-band top, the first cell alone gave (+2/+1) at 2.73 eV; (+1/0) at 3.99 eV; (0/−1) at 5.30 eV.", "At a charge of +2, it has 8 O at 1.99 to 2.14 Å, where Zr had 8 O at 2.14 to 2.27 Å. At a charge of +1, with one unpaired electron and 87% of the atoms' spin on one W, it has 8 O at 2.07 to 2.15 Å, where Zr had 8 O at 2.14 to 2.27 Å. At a charge of 0, with two unpaired electrons and 90% of the atoms' spin on one W, it has 7 O at 2.05 to 2.17 Å, where Zr had 8 O at 2.14 to 2.27 Å (of which 1 O is now 2.78 Å away). At a charge of −1, with three unpaired electrons and 90% of the atoms' spin on one W, it has 6 O at 2.10 to 2.19 Å, where Zr had 8 O at 2.14 to 2.27 Å (of which 2 O are now 2.76 Å away), and lies 0.3 Å off the site.", "At a charge of +2 the defect can capture an electron from the conduction-band bottom, which frees 3.77 eV. The atoms then move, by 1.3 amu^½ Å in mass-weighted distance, and give 0.84 eV to phonons, so the emission peaks at 2.93 eV. Of that relaxation, 0.31 eV is the correction for the cell's size, mostly for the ions' polarisation beyond it. The motion and its forces are only those within the cell. By the forces that set off that motion, the phonons' mean energy is 102 meV, and so the Huang–Rhys factor is 8.2. That makes the band 0.69 eV wide at half its height in the cold, and 0.70 eV at 300 K. The two states' parabolas cross 2.5 eV up, which is the classical barrier to capture without light. Any error in HSE06's gap passes into these energies. Stiff modes rule the phonons' mean energy, so the Huang–Rhys factor is a lower bound. This isn't the light of a transition within W's own d or f shells, which wasn't calculated. The electron is taken from its band's edge, though by this method it first traps itself in this crystal, by 0.57 eV, which would lower the zero-phonon line by as much. In our tests of an earlier version of this method in GaN, emission peaks were 0.15 to 0.9 eV too low, or 4 to 26% of its gap.", "Where W has a partly filled d or f shell, its levels are less sure, since r²SCAN misplaces such a shell.", "O₂ is taken as no richer than at 1000 K and 1 bar, and all else is at 0 K. With the Fermi level less than 2.29 eV above the valence-band top its energy is below zero, so it would form until it had pushed the Fermi level back.", "HSE06 often makes so wide a gap too narrow, by a few tenths of an eV or, in the widest, by over 2 eV, so levels may lie further from one edge or both than is given, and one just inside the true gap may be missed. The edges' error also passes into the formation energies of charged states, and of those with a shallow or localised carrier.", "The chemical potentials rest on energies at 0 K in r²SCAN, by our DFT code, of the elements, the host and any competing phases, each relaxed within its symmetry and searched for lower magnetic states in small cells. Those phases were picked from lists of known and predicted crystals by earlier calculations and learned potentials' estimates, so one may have been missed. Unmeasured cells that seem to be only the host with a little of the guest weren't counted.", "The formation energy depends only on the difference between the two chemical potentials, and other pairs may give the same."], "on HSE06": ["Our DFT code then relaxed the perfect cell and seven of the defect's structures in HSE06, on the same lattice. The perfect cell's atoms moved by up to 0.01 Å, which gained 0.01 eV, and the defect's structures were given the same moves beforehand. The valence-band top and the gap of 6.46 eV are HSE06's by our DFT code for the crystal's own cell, whose atoms were relaxed likewise, but on a k-mesh and with its symmetry kept. That widened the gap by 0.01 eV.", "At each structure's end our DFT code searched for a lower electronic state, with the net spin free. The atoms were held in that search, so it can miss a state that is lower only once they have moved. For the states that count it found none more than 0.03 eV lower.", "At a charge of −2 the defect was also relaxed from the structure and spin that it has in DD-RSH-CAM, which gave the state that counts, whose gain on relaxing is from there.", "With r²SCAN, VASP also relaxed the states that are stable or nearly so in a larger supercell, of 252 atoms whose images lie 14.5 Å apart, and corrected them likewise. That changed their energies by +0.04 eV at +2, −0.01 eV at +1, 0.00 eV at 0, +0.01 eV at −1 and +0.09 eV at −2. HSE06 wasn't run in that cell, and its energies at those charges are given the same changes. Any other charge takes the change of the nearest one that was repeated.", "As the Fermi level rises through the gap, the defect's charge goes from +2 to +1, then 0, then −1. (+2/+1) lies 2.54 eV above the valence-band top and 3.92 eV below the conduction-band bottom. (+1/0) lies 3.97 eV above the valence-band top and 2.49 eV below the conduction-band bottom. (0/−1) lies 5.30 eV above the valence-band top and 1.16 eV below the conduction-band bottom.", "Counting from the valence-band top, the study from r²SCAN's energies, in HSE06's gap of 6.45 eV on r²SCAN's structure, has (+2/+1) at 2.68 eV; (+1/0) at 3.99 eV; (0/−1) at 5.31 eV.", "At a charge of +2, it has 8 O at 1.98 to 2.13 Å, where Zr had 8 O at 2.14 to 2.27 Å. At a charge of +1, with one unpaired electron and 79% of the atoms' spin on one W, it has 8 O at 2.07 to 2.14 Å, where Zr had 8 O at 2.14 to 2.27 Å. At a charge of 0, with two unpaired electrons and 80% of the atoms' spin on one W, it has 7 O at 2.05 to 2.18 Å, where Zr had 8 O at 2.14 to 2.27 Å (of which 1 O is now 2.78 Å away). At a charge of −1, with three unpaired electrons and 79% of the atoms' spin on one W, it has 6 O at 2.11 to 2.21 Å, where Zr had 8 O at 2.14 to 2.27 Å (of which 2 O are now 2.79 Å away), and lies 0.4 Å off the site.", "The defect's own relaxation in HSE06 gained 0.01 eV at +2, 0.00 eV at +1, 0.01 eV at 0, 0.01 eV at −1 and 0.02 eV at −2.", "At a charge of +2 the defect can capture an electron from the conduction-band bottom, which frees 3.92 eV. The atoms then move, by 1.3 amu^½ Å in mass-weighted distance, and give 0.91 eV to phonons, so the emission peaks at 3.01 eV. Of that relaxation, 0.33 eV is the correction for the cell's size, mostly for the ions' polarisation beyond it. The motion and its forces are only those within the cell. By the forces that set off that motion, the phonons' mean energy is 103 meV, and so the Huang–Rhys factor is 8.8. That makes the band 0.72 eV wide at half its height in the cold, and 0.74 eV at 300 K. The two states' parabolas cross 2.5 eV up, which is the classical barrier to capture without light. Any error in HSE06's gap passes into these energies. Stiff modes rule the phonons' mean energy, so the Huang–Rhys factor is a lower bound. This isn't the light of a transition within W's own d or f shells, which wasn't calculated. This hybrid's light, as it's calculated here, wasn't checked against measurement.", "Where W has a partly filled d or f shell, its levels are less sure, since its starting structures and spins come from semilocal functionals, and a hybrid too can misplace such a shell.", "HSE06 often makes so wide a gap too narrow, by a few tenths of an eV or, in the widest, by over 2 eV, so levels may lie further from one edge or both than is given, and one just inside the true gap may be missed."], "on DD-RSH-CAM": ["Our DFT code then relaxed the perfect cell and six of the defect's structures in DD-RSH-CAM, on the same lattice. The perfect cell's atoms moved by up to 0.01 Å, which gained 0.12 eV, and the defect's structures were given the same moves beforehand. The valence-band top and the gap of 8.00 eV are DD-RSH-CAM's by our DFT code for the crystal's own cell, whose atoms were relaxed likewise, but on a k-mesh and with its symmetry kept. That narrowed the gap by 0.01 eV. DD-RSH-CAM's share of exact exchange falls from 100% at short range to 26% at long range, which is the inverse of the crystal's electronic permittivity, and is half way between at 0.3 Å. Where a band edge is made of d levels whose shell isn't full, DD-RSH-CAM's gap can be far too wide: by 1 to 3 eV in the monoxides from MnO to NiO (Liu et al., 2020, J. Phys.: Condens. Matter 32, 015502). In our tests it is 0.7 eV too wide in TiO₂, whose shell is empty, and in LiCoO₂, whose cobalt has no moment, it is 6.5 eV where HSE06 gives 4.2.", "At each structure's end our DFT code searched for a lower electronic state, with the net spin free. The atoms were held in that search, so it can miss a state that is lower only once they have moved. At a charge of −2 the state that counts is that search's, with two unpaired electrons, and lies 1.54 eV below the state with no net spin from which the search began, which is part of its gain on relaxing.", "With r²SCAN, VASP also relaxed the states that are stable or nearly so in a larger supercell, of 252 atoms whose images lie 14.5 Å apart, and corrected them likewise. That changed their energies by +0.04 eV at +2, −0.01 eV at +1, 0.00 eV at 0, +0.01 eV at −1 and +0.09 eV at −2. DD-RSH-CAM wasn't run in that cell, and its energies at those charges are given the same changes. Any other charge takes the change of the nearest one that was repeated.", "As the Fermi level rises through the gap, the defect's charge goes from +2 to +1, then 0, then −1, then −2. (+2/+1) lies 3.21 eV above the valence-band top and 4.79 eV below the conduction-band bottom. (+1/0) lies 4.66 eV above the valence-band top and 3.34 eV below the conduction-band bottom. (0/−1) lies 6.04 eV above the valence-band top and 1.96 eV below the conduction-band bottom. (−1/−2) lies 7.48 eV above the valence-band top and 0.52 eV below the conduction-band bottom.", "Counting from the valence-band top, the study from r²SCAN's energies, in HSE06's gap of 6.4 eV, has (+2/+1) at 2.68 eV; (+1/0) at 3.99 eV; (0/−1) at 5.31 eV. That puts (+2/+1) 3.77 eV, (+1/0) 2.46 eV and (0/−1) 1.14 eV below HSE06's conduction-band bottom.", "At a charge of +2, it has 8 O at 1.97 to 2.12 Å, where Zr had 8 O at 2.15 to 2.26 Å. At a charge of +1, with one unpaired electron and 81% of the atoms' spin on one W, it has 8 O at 2.07 to 2.13 Å, where Zr had 8 O at 2.15 to 2.26 Å. At a charge of 0, with two unpaired electrons and 82% of the atoms' spin on one W, it has 7 O at 2.06 to 2.18 Å, where Zr had 8 O at 2.15 to 2.26 Å (of which 1 O is now 2.78 Å away). At a charge of −1, with three unpaired electrons and 81% of the atoms' spin on one W, it has 6 O at 2.10 to 2.24 Å, where Zr had 8 O at 2.15 to 2.26 Å (of which 2 O are now 2.80 Å away), and lies 0.4 Å off the site. At a charge of −2, with two unpaired electrons and 63% of the atoms' spin on one W, it has 6 O at 2.05 to 2.33 Å, where Zr had 8 O at 2.15 to 2.26 Å (of which 2 O are now 2.78 Å away), and lies 0.4 Å off the site.", "The defect's own relaxation in DD-RSH-CAM gained 0.03 eV at +2, 0.01 eV at +1, 0.02 eV at 0, 0.04 eV at −1 and 1.81 eV at −2.", "At a charge of 0 the defect can capture a hole from the valence-band top, which frees 4.66 eV. The atoms then move, by 3.7 amu^½ Å in mass-weighted distance, and give 1.62 eV to phonons, so the emission peaks at 3.04 eV. Of that relaxation, 0.39 eV is the correction for the cell's size, mostly for the ions' polarisation beyond it. The motion and its forces are only those within the cell. Any error in DD-RSH-CAM's gap passes into these energies. So this capture's relaxation probably includes a step from one well to another, which one pair of parabolas doesn't describe, and no phonon energy, Huang–Rhys factor, barrier or width is given. This isn't the light of a transition within W's own d or f shells, which wasn't calculated. This hybrid's light, as it's calculated here, wasn't checked against measurement.", "Where W has a partly filled d or f shell, its levels are less sure, since its starting structures and spins come from semilocal functionals, and a hybrid too can misplace such a shell.", "In the study in r²SCAN, the last electron at a charge of −2 is bound hardly more deeply, if at all, than one that traps itself in the perfect crystal, which gains 0.57 eV with its self-interaction avoided. So it may belong or pass to the host, and that charge may not be stable."]}, "run_times": ["HSE06 single point, with a search for lower states, in our DFT code, 2 runs (96 atoms): 385 to 430 s each on 8 vCPUs (AMD EPYC).", "HSE06 relaxation, with a search for lower states, in our DFT code, 8 runs (96 atoms): 219 to 7,559 s each on 8 vCPUs (AMD EPYC, Intel Xeon).", "HSE06 band edges of the host in our DFT code (12 atoms): 14 s on 16 vCPUs (AMD EPYC).", "HSE06 relaxation of the host's own cell in our DFT code (12 atoms): 37 s on 8 vCPUs (Intel Xeon).", "HSE06 band edges of the host in our DFT code (12 atoms): 145 s on 8 vCPUs (Intel Xeon).", "DD-RSH-CAM single point, with a search for lower states, in our DFT code, 2 runs (96 atoms): 680 to 3,614 s each on 8 vCPUs (AMD EPYC, Intel Xeon).", "DD-RSH-CAM relaxation, with a search for lower states, in our DFT code, 7 runs (96 atoms): 500 to 17,879 s each on 8 vCPUs (AMD EPYC, Intel Xeon).", "DD-RSH-CAM band edges of the host in our DFT code (12 atoms): 18 s on 16 vCPUs (AMD EPYC).", "DD-RSH-CAM relaxation of the host's own cell in our DFT code (12 atoms): 68 s on 8 vCPUs (AMD EPYC).", "DD-RSH-CAM band edges of the host in our DFT code (12 atoms): 216 s on 8 vCPUs (Intel Xeon).", "HSE06 single point of a reference in our DFT code, 2 runs (1 to 2 atoms): 19 to 41 s each on 8 vCPUs (AMD EPYC).", "r²SCAN single point, with a search for lower states, in our DFT code, 5 runs (96 atoms): 43 to 105 s each on 8 vCPUs (AMD EPYC).", "r²SCAN single point of a reference in our DFT code, 2 runs (1 to 2 atoms): 4 to 8 s each on 8 vCPUs (AMD EPYC).", "G₀W₀ of the host in our DFT code (12 atoms): 8 s on 16 vCPUs (AMD EPYC).", "G₀W₀ of a doped supercell in our DFT code (96 atoms): 69 s on 16 vCPUs (AMD EPYC)."]}